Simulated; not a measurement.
{"material": "La₀.₅Bi₀.₅Al₀.₅Sc₀.₅O₃/BiScO₃ on BiScO₃(001)", "family": "junctions of perovskite oxides", "design": {"substrate": "BiScO3", "face": "001", "first": "La0.5Bi0.5Al0.5Sc0.5O3", "second": "BiScO3"}, "junction": "La₀.₅Bi₀.₅Al₀.₅Sc₀.₅O₃/BiScO₃ on BiScO₃(001)", "structure": "perovskite", "substrate": "BiScO₃", "face": "(001)", "method": {"program": "dft", "version": "0.2.0 for most permittivities and relaxations of superlattices", "settings": "PAW at 520 eV. Each layer is relaxed in r²SCAN as a strained bulk crystal. Its band edges are those of a dielectric-dependent hybrid, which is PBE0 with its share of exact exchange set once to the inverse of the layer's electronic permittivity in r²SCAN. r²SCAN adds the shifts from a finer k-mesh and from spin–orbit coupling. The potentials at the atoms of an r²SCAN superlattice line up the two layers, whose middles are held while the interfaces relax, and the barriers are the mean of its two interfaces'."}, "check_against_measurements": {"summary": "The barrier for holes was compared with five measured junctions (Schafranek et al., 2011; Treske et al., 2015; Baniecki et al., 2017; Kim et al., 2019; Hoffmann et al., 2026), which are too few for a verdict. Two of the five are photoemission values that their authors think 0.3 and 0.4 eV too small, and two more junctions were left out since laboratories disagree. Its mean error was 0.58 eV in a value, more than the measured values' mean size of 0.34 eV, and 0.43 eV in a change between two junctions, which beats predicting no change (0.73 eV) only through one of the five. Two barriers calculated as 1.1 eV were measured as 0.16 and 0.30 eV, and one calculated as −0.54 eV as 0.15 eV. HSE06, which hadn't been chosen beforehand, did better on the same five, with 0.37 eV in a value and 0.16 eV in a change. The barrier for electrons did worse than predicting no change, with a mean error of 1.2 eV on six junctions, whose values were derived from valence offsets and gaps, or from tunnelling fits that their authors call underestimates (Kim et al., 2017 and 2019; Cho et al., 2021). Alloys and the gaps are unchecked.", "properties": {"barrier for holes": {"bar": "missed, with too few cases, an error in a change of 0.43 eV, against a bar of 0.35 and 0.73 for predicting no change, and an error in a value of 0.58 eV, against a bar of 0.17", "least_change_taken_as_resolved": "0.75 eV"}}, "failed": {"barrier for electrons": "an error in a change of 0.83 eV, against a bar of 0.13 and 0.27 for predicting no change"}}, "warnings": "An alloy is one small ordered cell, the interfaces are undoped, and the atoms don't vibrate. Whether a layer could be grown, or would relax its strain, separate or take another structure, is untested. Each bulk layer keeps a centre of inversion, so a ferroelectric is calculated unpolarised. The superlattice's free planes can polarise. In five junctions with a titanate, barring their moves in the plane changed the r²SCAN line-up by up to 0.05 eV. Relaxed in the DFT code's r²SCAN, eleven alloys' lattice constants lay from 0.1% below to 0.8% above the interpolated ones, so an alloy's strains can be out by that much. Two B cations in equal amounts are in rock-salt order, whose gap may be far from a random alloy's. The layers share an AO plane at one interface and a BO₂ plane at the other, and the barriers are the mean of the two. Those planes leave no charge even where the cations' valences differ, so any electron gas is left out.", "definitions": "The barrier for electrons is the second layer's conduction edge less the first's, and that for holes is the first's valence edge less the second's. Of the four methods, the last is the result, and the only one that the check against measurements speaks of. The substrate only sets the lattice in the plane. Strain is positive under tension, against a lattice that in an alloy is interpolated linearly between calculated ones.", "barriers_from_the_first_layer_into_the_second_eV": {"r²SCAN": {"electrons": -0.081, "holes": -0.267}, "HSE06": {"electrons": -0.087, "holes": -0.338}, "dielectric-dependent hybrid": {"electrons": -0.167, "holes": -0.432}, "that hybrid with spin–orbit coupling": {"electrons": -0.09, "holes": -0.406}}, "calculated_alignment": "between straddling and staggered, as one barrier is under 0.1 eV", "layers": [{"material": "La₀.₅Bi₀.₅Al₀.₅Sc₀.₅O₃", "is_an_ordered_model_of_an_alloy": true, "strains_along_the_cell_vectors_in_the_plane_percent": [2.91, 2.91], "principal_strains_in_the_plane_percent": [2.91, 2.91], "strain_along_the_growth_percent": -1.52, "mean_bonds_A": {"Al–O": 1.942, "Sc–O": 2.116}, "mean_B_O_B_angles_degrees": {"in the plane": 157.1, "across the plane": 154.3}, "electronic_permittivity_r2scan": 5.17, "share_of_exact_exchange": 0.193, "orbitals_of_the_edges_r2scan": {"valence": {"O 2p": 0.822, "Al 3p": 0.008, "Bi 6s": 0.143, "Bi 6p": 0.013}, "conduction": {"O 2s": 0.078, "O 2p": 0.096, "Sc 4s": 0.011, "Sc 3d": 0.191, "La 6s": 0.034, "La 5d": 0.033, "La 4f": 0.014, "Bi 6s": 0.008, "Bi 6p": 0.521}}, "gap_eV": {"r²SCAN": 3.595, "HSE06": 4.305, "dielectric-dependent hybrid": 4.582, "that hybrid with spin–orbit coupling": 3.984}, "structure_before_relaxing_A": {"symbols": ["O", "O", "O", "O", "O", "O", "O", "O", "O", "O", "O", "O", "Al", "Sc", "Sc", "Al", "La", "Bi", "La", "Bi"], "cell": [[5.697, 0.0, 0.0], [0.0, 5.697, 0.0], [0.0, 0.0, 7.695489]], "positions": [[1.281825, 1.566675, -0.192389], [4.130325, 1.281825, 0.192389], [1.566675, 4.415175, -0.192389], [4.415175, 4.130325, 0.192389], [0.284847, 0.0, 1.923872], [2.563653, 2.8485, 1.923872], [1.281825, 1.566675, 4.040134], [4.130325, 1.281825, 3.655355], [1.566675, 4.415175, 4.040134], [4.415175, 4.130325, 3.655355], [-0.284847, 0.0, 5.771617], [3.133347, 2.8485, 5.771617], [0.0, 0.0, 0.0], [2.8485, 2.8485, 0.0], [0.0, 0.0, 3.847744], [2.8485, 2.8485, 3.847744], [2.8485, 0.0, 1.923872], [0.0, 2.8485, 1.923872], [2.8485, 0.0, 5.771617], [0.0, 2.8485, 5.771617]]}, "structure_after_relaxing_A": {"symbols": ["O", "O", "O", "O", "O", "O", "O", "O", "O", "O", "O", "O", "Al", "Sc", "Sc", "Al", "La", "Bi", "La", "Bi"], "cell": [[5.697, 0.0, 0.0], [0.0, 5.697, 0.0], [-0.035811, -0.20633, 7.709817]], "positions": [[1.081656, 1.404269, 7.469159], [4.115532, 1.137015, 0.262482], [1.545657, 4.353655, 7.447335], [4.579533, 4.086401, 0.240658], [0.375825, 0.159335, 1.822934], [2.398355, 2.764434, 2.016217], [1.703634, 1.130602, 4.069159], [4.343354, 1.517837, 3.520276], [1.317835, 3.972833, 4.189541], [3.957556, 4.360068, 3.640659], [5.285364, -0.365666, 5.886883], [3.262834, 2.726236, 5.693601], [0.0, 0.0, -0.0], [2.8485, 2.8485, 0.0], [-0.017905, -0.103165, 3.854909], [2.830595, 2.745335, 3.854909], [2.850791, -0.049811, 1.975785], [0.057019, 2.459512, 1.830497], [2.810399, -0.156519, 5.734032], [-0.09283, 3.031158, 5.87932]]}}, {"material": "BiScO₃", "is_an_ordered_model_of_an_alloy": false, "strains_along_the_cell_vectors_in_the_plane_percent": [0.0, 0.0], "principal_strains_in_the_plane_percent": [0.0, 0.0], "strain_along_the_growth_percent": -0.16, "mean_bonds_A": {"Sc–O": 2.121}, "mean_B_O_B_angles_degrees": {"in the plane": 143.6, "across the plane": 142.8}, "electronic_permittivity_r2scan": 6.05, "share_of_exact_exchange": 0.165, "orbitals_of_the_edges_r2scan": {"valence": {"O 2p": 0.789, "Sc 4s": 0.006, "Sc 3d": 0.02, "Bi 6s": 0.156, "Bi 6p": 0.023}, "conduction": {"O 2s": 0.134, "O 2p": 0.118, "Sc 3s": 0.005, "Sc 4s": 0.014, "Sc 3d": 0.204, "Bi 6p": 0.523}}, "gap_eV": {"r²SCAN": 3.247, "HSE06": 3.88, "dielectric-dependent hybrid": 3.983, "that hybrid with spin–orbit coupling": 3.488}, "structure_before_relaxing_A": {"symbols": ["O", "O", "O", "O", "O", "O", "O", "O", "O", "O", "O", "O", "Sc", "Sc", "Sc", "Sc", "Bi", "Bi", "Bi", "Bi"], "cell": [[5.697, 0.0, 0.0], [0.0, 5.697, 0.0], [0.0, 0.0, 8.057]], "positions": [[1.281825, 1.566675, -0.201419], [4.130325, 1.281825, 0.201419], [1.566675, 4.415175, -0.201419], [4.415175, 4.130325, 0.201419], [0.284858, 0.0, 2.01425], [2.563642, 2.8485, 2.01425], [1.281825, 1.566675, 4.229919], [4.130325, 1.281825, 3.827081], [1.566675, 4.415175, 4.229919], [4.415175, 4.130325, 3.827081], [-0.284858, 0.0, 6.04275], [3.133358, 2.8485, 6.04275], [0.0, 0.0, 0.0], [2.8485, 2.8485, 0.0], [0.0, 0.0, 4.0285], [2.8485, 2.8485, 4.0285], [2.8485, 0.0, 2.01425], [0.0, 2.8485, 2.01425], [2.8485, 0.0, 6.04275], [0.0, 2.8485, 6.04275]]}, "structure_after_relaxing_A": {"symbols": ["O", "O", "O", "O", "O", "O", "O", "O", "O", "O", "O", "O", "Sc", "Sc", "Sc", "Sc", "Bi", "Bi", "Bi", "Bi"], "cell": [[5.697, 0.0, 0.0], [0.0, 5.697, 0.0], [0.0, 0.0, 8.04404]], "positions": [[1.068985, 1.7568, 7.595729], [3.917485, 1.0917, 0.448311], [1.779515, 4.6053, 7.595729], [4.628015, 3.9402, 0.448311], [0.65418, 0.176827, 2.01101], [2.19432, 3.025327, 2.01101], [1.068985, 1.7568, 4.470331], [3.917485, 1.0917, 3.573709], [1.779515, 4.6053, 4.470331], [4.628015, 3.9402, 3.573709], [5.04282, -0.176827, 6.03303], [3.50268, 2.671673, 6.03303], [0.0, -0.0, -0.0], [2.8485, 2.8485, -0.0], [0.0, -0.0, 4.02202], [2.8485, 2.8485, 4.02202], [2.891847, -0.20082, 2.01101], [-0.043347, 2.64768, 2.01101], [2.805153, 0.20082, 6.03303], [0.043347, 3.04932, 6.03303]]}}], "superlattice": {"thicknesses_A": {"BiScO₃": 22.1, "La₀.₅Bi₀.₅Al₀.₅Sc₀.₅O₃": 25.1}, "atoms_held": [1, 3, 6, 8, 11, 14, 17, 20, 23, 26, 29, 31, 34, 36, 39, 42, 45, 48, 51, 53, 56, 59, 63, 66, 70, 73, 76, 79, 82, 85, 89, 92, 95, 98, 102, 105, 108, 111, 115, 118], "structure_before_relaxing_A": {"symbols": ["O", "O", "O", "O", "O", "O", "O", "O", "O", "O", "O", "O", "O", "O", "O", "O", "O", "O", "O", "O", "O", "O", "O", "O", "O", "O", "O", "O", "O", "O", "O", "O", "O", "Sc", "Sc", "Sc", "Sc", "Sc", "Sc", "Sc", "Sc", "Sc", "Sc", "Sc", "Bi", "Bi", "Bi", "Bi", "Bi", "Bi", "Bi", "Bi", "Bi", "Bi", "Bi", "O", "O", "O", "O", "O", "O", "O", "O", "O", "O", "O", "O", "O", "O", "O", "O", "O", "O", "O", "O", "O", "O", "O", "O", "O", "O", "O", "O", "O", "O", "O", "O", "O", "O", "O", "O", "O", "O", "O", "Al", "Al", "Al", "Sc", "Sc", "Sc", "Sc", "Sc", "Sc", "Sc", "Al", "Al", "Al", "La", "La", "La", "Bi", "Bi", "Bi", "La", "La", "La", "La", "Bi", "Bi", "Bi"], "cell": [[5.697, 0.0, 0.0], [0.0, 5.697, 0.0], [-0.116386, -0.670572, 47.178015]], "positions": [[0.952599, 1.086228, 46.729704], [1.068985, 1.7568, 7.595729], [1.068985, 1.7568, 15.639769], [3.917485, 1.0917, 8.492351], [3.917485, 1.0917, 16.536391], [1.663129, 3.934728, 46.729704], [1.779515, 4.6053, 7.595729], [1.779515, 4.6053, 15.639769], [4.628015, 3.9402, 8.492351], [4.628015, 3.9402, 16.536391], [0.65418, 0.176827, 2.01101], [0.65418, 0.176827, 10.05505], [0.65418, 0.176827, 18.09909], [2.19432, 3.025327, 2.01101], [2.19432, 3.025327, 10.05505], [2.19432, 3.025327, 18.09909], [1.068985, 1.7568, 4.470331], [1.068985, 1.7568, 12.514371], [1.068985, 1.7568, 20.558411], [3.917485, 1.0917, 3.573709], [3.917485, 1.0917, 11.617749], [3.917485, 1.0917, 19.661789], [1.779515, 4.6053, 4.470331], [1.779515, 4.6053, 12.514371], [1.779515, 4.6053, 20.558411], [4.628015, 3.9402, 3.573709], [4.628015, 3.9402, 11.617749], [4.628015, 3.9402, 19.661789], [5.04282, 5.520173, 6.03303], [5.04282, -0.176827, 14.07707], [3.50268, 2.671673, 6.03303], [3.50268, 2.671673, 14.07707], [3.50268, 2.671673, 22.12111], [0.0, 0.0, 0.0], [0.0, 0.0, 8.04404], [0.0, 0.0, 16.08808], [2.8485, 2.8485, 8.04404], [2.8485, 2.8485, 16.08808], [0.0, 0.0, 4.02202], [0.0, 0.0, 12.06606], [0.0, 0.0, 20.1101], [2.8485, 2.8485, 4.02202], [2.8485, 2.8485, 12.06606], [2.8485, 2.8485, 20.1101], [2.891847, 5.49618, 2.01101], [2.891847, 5.49618, 10.05505], [2.891847, -0.20082, 18.09909], [5.653653, 2.64768, 2.01101], [5.653653, 2.64768, 10.05505], [-0.043347, 2.64768, 18.09909], [2.805153, 0.20082, 6.03303], [2.805153, 0.20082, 14.07707], [0.043347, 3.04932, 6.03303], [0.043347, 3.04932, 14.07707], [0.043347, 3.04932, 22.12111], [1.108514, 1.559017, 23.807906], [1.072703, 1.352687, 31.517723], [1.036892, 1.146357, 39.22754], [4.106579, 1.085433, 24.311046], [4.070768, 0.879103, 32.020863], [4.034957, 0.672773, 39.73068], [4.115532, 1.137015, 0.262482], [1.572515, 4.508403, 23.786082], [1.536704, 4.302073, 31.495899], [1.500893, 4.095743, 39.205716], [4.57058, 4.034819, 24.289222], [4.534769, 3.828489, 31.999039], [4.498958, 3.622159, 39.708856], [4.579533, 4.086401, 0.240658], [0.366872, 0.107753, 25.871498], [0.331061, -0.098577, 33.581315], [0.29525, -0.304907, 41.291132], [2.389402, 2.712852, 26.064781], [2.353591, 2.506522, 33.774598], [2.31778, 2.300192, 41.484415], [1.694681, 1.07902, 28.117723], [1.65887, 0.87269, 35.82754], [1.623059, 0.66636, 43.537357], [4.334401, 1.466255, 27.56884], [4.29859, 1.259925, 35.278657], [4.262779, 1.053595, 42.988474], [1.308882, 3.921251, 28.238105], [1.273071, 3.714921, 35.947922], [1.23726, 3.508591, 43.657739], [3.948603, 4.308486, 27.689223], [3.912792, 4.102156, 35.39904], [3.876981, 3.895826, 43.108857], [5.312222, -0.210918, 22.22563], [5.276411, -0.417248, 29.935447], [5.2406, 5.073422, 37.645264], [5.204789, 4.867092, 45.355081], [3.253881, 2.674654, 29.742165], [3.21807, 2.468324, 37.451982], [3.182259, 2.261994, 45.161799], [-0.008953, -0.051582, 24.048564], [-0.044764, -0.257912, 31.758381], [-0.080575, -0.464242, 39.468198], [2.839547, 2.796918, 24.048564], [2.803736, 2.590588, 31.758381], [2.767925, 2.384258, 39.468198], [2.8485, 2.8485, -0.0], [-0.026858, -0.154747, 27.903473], [-0.062669, -0.361077, 35.61329], [-0.09848, -0.567407, 43.323107], [2.821642, 2.693753, 27.903473], [2.785831, 2.487423, 35.61329], [2.75002, 2.281093, 43.323107], [2.841838, -0.101393, 26.024349], [2.806027, -0.307723, 33.734166], [2.770216, -0.514053, 41.443983], [0.048066, 2.40793, 25.879061], [0.012255, 2.2016, 33.588878], [-0.023556, 1.99527, 41.298695], [2.837257, -0.001771, 22.072779], [2.801446, -0.208101, 29.782596], [2.765635, -0.414431, 37.492413], [2.729824, -0.620761, 45.20223], [5.595217, 2.979576, 29.927884], [5.559406, 2.773246, 37.637701], [5.523595, 2.566916, 45.347518]]}, "structure_after_relaxing_A": {"symbols": ["O", "O", "O", "O", "O", "O", "O", "O", "O", "O", "O", "O", "O", "O", "O", "O", "O", "O", "O", "O", "O", "O", "O", "O", "O", "O", "O", "O", "O", "O", "O", "O", "O", "Sc", "Sc", "Sc", "Sc", "Sc", "Sc", "Sc", "Sc", "Sc", "Sc", "Sc", "Bi", "Bi", "Bi", "Bi", "Bi", "Bi", "Bi", "Bi", "Bi", "Bi", "Bi", "O", "O", "O", "O", "O", "O", "O", "O", "O", "O", "O", "O", "O", "O", "O", "O", "O", "O", "O", "O", "O", "O", "O", "O", "O", "O", "O", "O", "O", "O", "O", "O", "O", "O", "O", "O", "O", "O", "O", "Al", "Al", "Al", "Sc", "Sc", "Sc", "Sc", "Sc", "Sc", "Sc", "Al", "Al", "Al", "La", "La", "La", "Bi", "Bi", "Bi", "La", "La", "La", "La", "Bi", "Bi", "Bi"], "cell": [[5.697, 0.0, 0.0], [0.0, 5.697, 0.0], [-0.116386, -0.670572, 47.178015]], "positions": [[1.033815, 1.094293, 46.728783], [1.068985, 1.7568, 7.595729], [1.063131, 1.749322, 15.638952], [3.917485, 1.0917, 8.492351], [3.936638, 1.094197, 16.556578], [1.511209, 3.894902, 46.726399], [1.779515, 4.6053, 7.595729], [1.773791, 4.593297, 15.615219], [4.628015, 3.9402, 8.492351], [4.634371, 3.924392, 16.529526], [0.665254, 0.248, 2.054541], [0.65418, 0.176827, 10.05505], [0.642962, 0.173888, 18.089942], [2.188387, 3.094105, 2.049112], [2.19432, 3.025327, 10.05505], [2.175216, 2.992874, 18.065254], [1.074718, 1.804314, 4.484888], [1.068985, 1.7568, 12.514371], [1.106972, 1.691792, 20.504951], [3.92826, 1.14075, 3.588014], [3.917485, 1.0917, 11.617749], [3.912168, 1.044058, 19.712978], [1.78989, 4.65068, 4.489509], [1.779515, 4.6053, 12.514371], [1.79454, 4.605776, 20.448134], [4.648868, 3.98003, 3.605462], [4.628015, 3.9402, 11.617749], [4.589905, 3.927309, 19.675253], [5.044345, 5.546087, 6.043649], [5.04282, -0.176827, 14.07707], [3.506686, 2.696195, 6.043341], [3.50268, 2.671673, 14.07707], [3.311575, 2.61832, 22.075293], [-0.005704, 0.070049, 0.051655], [0.0, -0.0, 8.04404], [-0.001915, -0.015563, 16.081235], [2.8485, 2.8485, 8.04404], [2.848882, 2.842304, 16.082608], [0.012584, 0.048975, 4.044138], [0.0, 0.0, 12.06606], [0.033319, -0.103217, 20.077175], [2.852161, 2.89433, 4.040181], [2.8485, 2.8485, 12.06606], [2.816832, 2.832245, 20.072649], [2.901235, 5.565418, 2.04171], [2.891847, 5.49618, 10.05505], [2.895187, -0.215596, 18.138166], [5.670115, 2.728876, 2.042344], [5.653653, 2.64768, 10.05505], [-0.053834, 2.60076, 18.079065], [2.808059, 0.22593, 6.058312], [2.805153, 0.20082, 14.07707], [0.044419, 3.076837, 6.051154], [0.043347, 3.04932, 14.07707], [-0.030809, 2.50387, 22.194063], [1.306583, 1.473835, 23.725411], [1.072703, 1.352687, 31.517723], [0.983917, 1.166874, 39.239751], [4.343396, 1.444907, 24.412745], [4.070768, 0.879103, 32.020863], [3.948866, 0.59751, 39.678238], [3.867967, 1.133476, 0.413906], [1.441348, 4.493616, 23.812501], [1.536704, 4.302073, 31.495899], [1.480762, 4.080349, 39.18046], [4.24793, 4.467776, 24.27237], [4.534769, 3.828489, 31.999039], [4.488307, 3.591432, 39.715809], [4.58031, 4.033517, 0.516503], [0.390557, 0.207952, 25.884635], [0.331061, -0.098577, 33.581315], [0.295576, -0.300689, 41.284939], [2.415061, 2.654597, 26.080878], [2.353591, 2.506522, 33.774598], [2.246132, 2.399804, 41.463336], [1.710881, 1.099363, 28.163297], [1.65887, 0.87269, 35.82754], [1.152339, 1.127105, 43.614231], [4.393574, 1.552259, 27.595618], [4.29859, 1.259925, 35.278657], [3.852832, 0.737952, 42.96997], [1.294973, 3.928003, 28.235946], [1.273071, 3.714921, 35.947922], [1.481979, 3.838826, 43.630861], [3.924608, 4.385798, 27.668472], [3.912792, 4.102156, 35.39904], [4.146764, 3.587147, 42.928193], [5.258873, 0.25372, 22.176515], [5.281002, -0.409457, 29.93483], [5.2406, 5.073422, 37.645264], [5.031603, 5.018923, 45.266022], [3.262785, 2.729603, 29.739651], [3.21807, 2.468324, 37.451982], [3.182928, 2.166761, 45.154781], [-0.018724, -0.055904, 24.034031], [-0.044764, -0.257912, 31.758381], [-0.105675, -0.46687, 39.465912], [2.829612, 2.972989, 24.078146], [2.803736, 2.590588, 31.758381], [2.773032, 2.323855, 39.442761], [2.865268, 2.942756, 0.008039], [-0.000773, -0.155119, 27.910105], [-0.062669, -0.361077, 35.61329], [-0.199191, -0.587407, 43.308243], [2.804325, 2.747011, 27.906921], [2.785831, 2.487423, 35.61329], [2.799054, 2.31674, 43.30897], [2.864154, 0.053874, 25.978122], [2.806027, -0.307723, 33.734166], [2.779196, -0.71846, 41.378265], [-0.032741, 2.43757, 25.972845], [0.012255, 2.2016, 33.588878], [0.038054, 1.987958, 41.335412], [2.805622, 0.119345, 22.155834], [2.809578, -0.2127, 29.785985], [2.765635, -0.414431, 37.492413], [2.701127, -0.347853, 45.184866], [5.595242, 2.974187, 29.945767], [5.559406, 2.773246, 37.637701], [5.826679, 2.476559, 45.191978]]}}, "run_times": ["r²SCAN relaxation of a strained layer in the DFT code, 4 runs (20 atoms): 30 to 256 s each on 16 vCPUs (AMD EPYC, Intel Xeon).", "r²SCAN bands and permittivity of a strained layer in the DFT code, 2 runs (20 atoms): 56 to 213 s each on 16 vCPUs (AMD EPYC, Intel Xeon).", "r²SCAN, HSE06, dielectric-dependent hybrid and spin–orbit levels of a strained layer in the DFT code, 2 runs (20 atoms): 212 to 326 s each on 16 vCPUs (Intel Xeon).", "r²SCAN relaxation of the superlattice (120 atoms): 402 s on 16 vCPUs (Intel Xeon)."]}